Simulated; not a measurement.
{"formula": "Cr2WO6", "space_group": "P4_2/mnm", "property": "shifts of the vibrations at Γ with pressure", "method": {"name": "harmonic modes at Γ, from force constants by displacements in r²SCAN+U, in cells with 2% less and more volume, with the shape and atoms relaxed, in the same magnetic order", "program": "The DFT code, with our own scripts for the modes and their slopes", "known_error": "We haven't tested a magnet's slopes against measurement, but in 14 insulators without moments, half of 62 measured slopes, all under 10 cm⁻¹ per GPa, were met within 0.4."}, "notes": ["A Grüneisen parameter is −d ln ν/d ln V, and a slope is that times the frequency over the bulk modulus, both at zero pressure and 0 K.", "In our tests, two codes' Grüneisen parameters differed by up to 0.15 for lines above 170 cm⁻¹, and mostly by up to 0.4 for those from 90 to 150, and none under 90 was compared. For a line near 90 cm⁻¹ that pressure softens fast, they were −5.9 and −4.4.", "Polar modes are taken at their transverse frequencies.", "The values leave out spin–orbit coupling.", "The remaining notes are on the crystal's structure and ground state.", "In our tests on oxides, the gap in r²SCAN with a U missed measured ones by 0.5 eV on average, and was about as often too wide as too narrow.", "r²SCAN+U can choose the wrong magnetic order, or give one to a crystal that really has none."], "values": {"highest_mode_slope_cm-1_per_GPa": 3.9, "highest_mode_gruneisen_parameter": 1.05, "least_gruneisen_parameter_of_modes_from_50_cm-1": -4.8, "modes": [{"frequency_cm-1": 96, "symmetry": "Eu", "allowed_in": "infrared", "gruneisen_parameter": 1.0, "slope_cm-1_per_GPa": 0.4, "kinetic_energy_and_motion": "W 79%"}, {"frequency_cm-1": 147, "symmetry": "B1g", "allowed_in": "Raman", "gruneisen_parameter": -4.8, "slope_cm-1_per_GPa": -3.0, "kinetic_energy_and_motion": "O 100%"}, {"frequency_cm-1": 176, "symmetry": "B1u", "allowed_in": "neither Raman nor infrared", "gruneisen_parameter": 0.61, "slope_cm-1_per_GPa": 0.5, "kinetic_energy_and_motion": "W 81%"}, {"frequency_cm-1": 210, "symmetry": "Eg", "allowed_in": "Raman", "gruneisen_parameter": 0.46, "slope_cm-1_per_GPa": 0.4, "kinetic_energy_and_motion": "Cr 81%, O 19%"}, {"frequency_cm-1": 247, "symmetry": "Eu", "allowed_in": "infrared", "gruneisen_parameter": 0.59, "slope_cm-1_per_GPa": 0.6, "kinetic_energy_and_motion": "W 49%, Cr 27%, O 24%"}, {"frequency_cm-1": 251, "symmetry": "A2g", "allowed_in": "neither Raman nor infrared", "gruneisen_parameter": -0.67, "slope_cm-1_per_GPa": -0.7, "kinetic_energy_and_motion": "O 100%"}, {"frequency_cm-1": 260, "symmetry": "B1u", "allowed_in": "neither Raman nor infrared", "gruneisen_parameter": 0.89, "slope_cm-1_per_GPa": 1.0, "kinetic_energy_and_motion": "Cr 68%, O 23%"}, {"frequency_cm-1": 265, "symmetry": "A1u", "allowed_in": "neither Raman nor infrared", "gruneisen_parameter": -0.72, "slope_cm-1_per_GPa": -0.8, "kinetic_energy_and_motion": "O 100%"}, {"frequency_cm-1": 289, "symmetry": "A2u", "allowed_in": "infrared", "gruneisen_parameter": 0.35, "slope_cm-1_per_GPa": 0.4, "kinetic_energy_and_motion": "W 50%, O 27%, Cr 23%"}, {"frequency_cm-1": 298, "symmetry": "Eg", "allowed_in": "Raman", "gruneisen_parameter": 1.48, "slope_cm-1_per_GPa": 1.9, "kinetic_energy_and_motion": "Cr 79%, O 21%"}, {"frequency_cm-1": 308, "symmetry": "Eu", "allowed_in": "infrared", "gruneisen_parameter": 0.39, "slope_cm-1_per_GPa": 0.5, "kinetic_energy_and_motion": "O 92%"}, {"frequency_cm-1": 336, "symmetry": "Eg", "allowed_in": "Raman", "gruneisen_parameter": 0.68, "slope_cm-1_per_GPa": 1.0, "kinetic_energy_and_motion": "O 80%, Cr 20%"}, {"frequency_cm-1": 340, "symmetry": "Eu", "allowed_in": "infrared", "gruneisen_parameter": 1.62, "slope_cm-1_per_GPa": 2.4, "kinetic_energy_and_motion": "Cr 66%, O 22%"}, {"frequency_cm-1": 350, "symmetry": "B2g", "allowed_in": "Raman", "gruneisen_parameter": 0.86, "slope_cm-1_per_GPa": 1.3, "kinetic_energy_and_motion": "Cr 80%, O 20%"}, {"frequency_cm-1": 359, "symmetry": "Eu", "allowed_in": "infrared", "gruneisen_parameter": 1.1, "slope_cm-1_per_GPa": 1.7, "kinetic_energy_and_motion": "O 56%, Cr 43%"}, {"frequency_cm-1": 360, "symmetry": "B2u", "allowed_in": "neither Raman nor infrared", "gruneisen_parameter": 0.27, "slope_cm-1_per_GPa": 0.4, "kinetic_energy_and_motion": "O 100%"}, {"frequency_cm-1": 368, "symmetry": "A1g", "allowed_in": "Raman", "gruneisen_parameter": 1.19, "slope_cm-1_per_GPa": 1.9, "kinetic_energy_and_motion": "Cr 99%"}, {"frequency_cm-1": 423, "symmetry": "B1g", "allowed_in": "Raman", "gruneisen_parameter": 0.24, "slope_cm-1_per_GPa": 0.4, "kinetic_energy_and_motion": "O 100%"}, {"frequency_cm-1": 431, "symmetry": "A2u", "allowed_in": "infrared", "gruneisen_parameter": 2.2, "slope_cm-1_per_GPa": 4.1, "kinetic_energy_and_motion": "O 55%, Cr 45%; stretches Cr–O"}, {"frequency_cm-1": 443, "symmetry": "A2g", "allowed_in": "neither Raman nor infrared", "gruneisen_parameter": 0.37, "slope_cm-1_per_GPa": 0.7, "kinetic_energy_and_motion": "O 100%"}, {"frequency_cm-1": 455, "symmetry": "Eg", "allowed_in": "Raman", "gruneisen_parameter": 2.46, "slope_cm-1_per_GPa": 4.8, "kinetic_energy_and_motion": "O 85%; stretches Cr–O"}, {"frequency_cm-1": 460, "symmetry": "B1u", "allowed_in": "neither Raman nor infrared", "gruneisen_parameter": 2.35, "slope_cm-1_per_GPa": 4.6, "kinetic_energy_and_motion": "O 91%; stretches Cr–O"}, {"frequency_cm-1": 461, "symmetry": "Eu", "allowed_in": "infrared", "gruneisen_parameter": 2.2, "slope_cm-1_per_GPa": 4.4, "kinetic_energy_and_motion": "O 88%; stretches Cr–O"}, {"frequency_cm-1": 517, "symmetry": "Eg", "allowed_in": "Raman", "gruneisen_parameter": 1.25, "slope_cm-1_per_GPa": 2.8, "kinetic_energy_and_motion": "O 96%; stretches Cr–O"}, {"frequency_cm-1": 537, "symmetry": "Eu", "allowed_in": "infrared", "gruneisen_parameter": 2.03, "slope_cm-1_per_GPa": 4.7, "kinetic_energy_and_motion": "O 94%; stretches W–O and Cr–O"}, {"frequency_cm-1": 544, "symmetry": "A2u", "allowed_in": "infrared", "gruneisen_parameter": 1.2, "slope_cm-1_per_GPa": 2.8, "kinetic_energy_and_motion": "O 95%; stretches Cr–O"}, {"frequency_cm-1": 549, "symmetry": "A1g", "allowed_in": "Raman", "gruneisen_parameter": 1.6, "slope_cm-1_per_GPa": 3.8, "kinetic_energy_and_motion": "O 99%; stretches Cr–O"}, {"frequency_cm-1": 571, "symmetry": "B1u", "allowed_in": "neither Raman nor infrared", "gruneisen_parameter": 1.23, "slope_cm-1_per_GPa": 3.0, "kinetic_energy_and_motion": "O 90%; stretches Cr–O"}, {"frequency_cm-1": 608, "symmetry": "Eu", "allowed_in": "infrared", "gruneisen_parameter": 1.76, "slope_cm-1_per_GPa": 4.6, "kinetic_energy_and_motion": "O 93%; stretches W–O and Cr–O"}, {"frequency_cm-1": 646, "symmetry": "Eg", "allowed_in": "Raman", "gruneisen_parameter": 1.5, "slope_cm-1_per_GPa": 4.2, "kinetic_energy_and_motion": "O 98%; stretches W–O and Cr–O"}, {"frequency_cm-1": 647, "symmetry": "B2g", "allowed_in": "Raman", "gruneisen_parameter": 1.58, "slope_cm-1_per_GPa": 4.4, "kinetic_energy_and_motion": "O 83%, Cr 17%; stretches Cr–O"}, {"frequency_cm-1": 671, "symmetry": "B2g", "allowed_in": "Raman", "gruneisen_parameter": 1.52, "slope_cm-1_per_GPa": 4.4, "kinetic_energy_and_motion": "O 98%; stretches W–O"}, {"frequency_cm-1": 675, "symmetry": "A1g", "allowed_in": "Raman", "gruneisen_parameter": 1.85, "slope_cm-1_per_GPa": 5.4, "kinetic_energy_and_motion": "O 100%; stretches W–O and Cr–O"}, {"frequency_cm-1": 700, "symmetry": "A2u", "allowed_in": "infrared", "gruneisen_parameter": 1.6, "slope_cm-1_per_GPa": 4.8, "kinetic_energy_and_motion": "O 98%; stretches Cr–O and W–O"}, {"frequency_cm-1": 772, "symmetry": "B1u", "allowed_in": "neither Raman nor infrared", "gruneisen_parameter": 1.07, "slope_cm-1_per_GPa": 3.5, "kinetic_energy_and_motion": "O 89%; stretches W–O"}, {"frequency_cm-1": 847, "symmetry": "A1g", "allowed_in": "Raman", "gruneisen_parameter": 1.01, "slope_cm-1_per_GPa": 3.7, "kinetic_energy_and_motion": "O 100%; stretches W–O and Cr–O"}, {"frequency_cm-1": 861, "symmetry": "B2g", "allowed_in": "Raman", "gruneisen_parameter": 1.05, "slope_cm-1_per_GPa": 3.9, "kinetic_energy_and_motion": "O 98%; stretches W–O and Cr–O"}], "bulk_modulus_GPa": 233, "percent_change_of_axes_for_1_percent_of_volume": {"a": 0.37, "c": 0.26}}, "structure": {"cell": {"a": 4.587, "c": 8.892}, "sites": [["Cr", "4e", 0, 0, 0.3351], ["W", "2a", 0, 0, 0], ["O", "4f", 0.299, 0.299, 0], ["O", "8j", 0.3048, 0.3048, 0.3396]], "relaxed_in": "r²SCAN+U (U = 1 eV on Cr and 3 eV on W)", "starting_structure": "a measured one from the Crystallography Open Database"}, "ground_state": {"method": "r²SCAN+U", "program": "dft", "energy_above_hull_meV_per_atom": 0, "magnetic_order": "antiferromagnetic"}, "notes_on_the_results": {"notes": ["A separate calculation of its harmonic spectrum, by frozen waves, found no imaginary mode at its own wavevectors."]}, "run_times": {"this_property": ["r²SCAN+U relaxation in a fixed cell, 5 runs (18 atoms, 192 k-points, spin-polarised): from 14 s (1 step) to 30 s (4 steps) on 16 vCPUs (AMD EPYC), summing to 1.9 min.", "r²SCAN+U finite-difference Γ-point phonons with their ground state, 3 runs (18 atoms, 72 k-points, spin-polarised): 3.0 to 3.5 min each on 16 vCPUs, summing to 9.5 min.", "Together these used 3.0 vCPU-hours."]}}